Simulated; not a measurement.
{"formula": "Sc2Te3", "space_group": "Fddd", "property": "point defect", "of": {"defect": "Te vacancy", "site": ["Te", "32h", 0.1247, 0.3749, 0.5419]}, "method": {"name": "DD-RSH-CAM supercell at one k-point, with the atoms relaxed from where r²SCAN+rVV10 left them after a search in PBEsol, and corrected for its size, with r²SCAN+rVV10's changes of energy in a larger supercell of 120 atoms", "program": "VASP 6.6.1, with our DFT code for the band gap and the permittivities, and pydefect 0.10.1 for the correction", "known_error": "Seven anion vacancies' levels were 0.2 eV from measured ones on average; those tests had no larger supercell and no relaxation in the hybrid."}, "notes": ["Those differ slightly, which adds to the error of any difference between the runs, and can by itself fail a check.", "An element's sites are numbered in the order in which the structure lists them.", "A shallow level's depth isn't the hybrid's own, since the model takes its mass and permittivity from the study in r²SCAN.", "The remaining notes are on the crystal's structure and ground state.", "With spin–orbit coupling a gap in r²SCAN+rVV10 is usually too narrow, so it needn't be nearer the real one than the gap without."], "caution": "Some of these results are doubtful; see the notes after them.", "structure": {"origin_choice": 2, "cell": {"a": 8.255, "b": 11.661, "c": 24.681}, "sites": [["Sc", "16g", 0.125, 0.125, 0.0428], ["Sc", "16g", 0.125, 0.125, 0.3746], ["Te", "16e", 0.378, 0.125, 0.125], ["Te", "32h", 0.1247, 0.3749, 0.5419]], "relaxed_in": "r²SCAN+rVV10", "starting_structure": "a measured one from the Crystallography Open Database"}, "values": {"host_band_gap_eV": 0.68, "stable_charges": [2, 1, 0], "further_charges_may_be_stable": true, "transition_levels": [{"charges": "+2/+1", "above_valence_band_eV": 0.64, "below_conduction_band_eV": 0.04, "kind": "shallow donor"}, {"charges": "+1/0", "above_valence_band_eV": 0.68, "below_conduction_band_eV": 0.0, "kind": "shallow donor"}]}, "ground_state": {"method": "r²SCAN+rVV10", "program": "our DFT code", "energy_above_hull_meV_per_atom": 0, "magnetic_order": "none"}, "notes_on_the_results": {"notes": ["Charges from +2 to 0 were calculated, in a supercell of 60 atoms whose images lie 11.7 Å apart. There, at one mean-value k-point, away from Γ, VASP relaxed twelve defect structures with PBEsol, and then, with r²SCAN+rVV10, the best at each charge that the defect held. A relaxation stops, often at its first step in the second functional, once it is predicted to gain under 4 meV more in the first or 8 meV in the second, and that gain is counted. One that runs out of steps may have up to 50 meV left. The size correction (after Kumagai and Oba) uses a static permittivity of 22 to 23 by axis, from our DFT code's perturbation theory with r²SCAN. That functional gives this crystal a direct gap of only 0.26 eV, so the permittivity is a rough one, from a coarse k-mesh that avoids the points of high symmetry. Each of two sites of Te had its own search through the charges. The numbers here are for the site Te2, on which the defect costs least in r²SCAN+rVV10, to within 0.1 eV, in mid-gap.", "VASP then relaxed the perfect cell and two of the defect's structures in DD-RSH-CAM, on the same lattice but without dispersion forces. The perfect cell's atoms moved by up to 0.01 Å, which gained 0.01 eV, and the defect's structures were given the same moves beforehand. The valence-band top is the perfect cell's highest level, moved by r²SCAN's step from its k-point to the true top. The gap of 0.68 eV is DD-RSH-CAM's by our DFT code on r²SCAN's structure, plus the 0.01 eV by which relaxing widened it at the cell's k-point. Spin–orbit coupling is left out, and may narrow that gap by up to a few tenths of an eV. DD-RSH-CAM's share of exact exchange falls from 100% at short range to 9% at long range, which is the inverse of the crystal's electronic permittivity, and is half way between at 0.4 Å.", "With r²SCAN+rVV10, VASP also relaxed the states that are stable or nearly so in a larger supercell, of 120 atoms whose images lie 16.0 Å apart, and corrected them likewise. That changed their energies by +0.02 eV at +2. DD-RSH-CAM wasn't run in that cell, and its energies at those charges are given the same changes.", "As the Fermi level rises through the gap, the defect's charge goes from +2 to +1, then 0. (+2/+1) is shallow: no deeper state of its electron was found, and a hydrogen-like model with a calculated band mass of 0.36 free-electron masses binds it by roughly 0.04 eV. (+1/0) is shallow: no deeper state of its electron was found, and a hydrogen-like model with a calculated band mass of 0.36 free-electron masses binds it by under 0.01 eV. No negative state was found to be stable in the gap.", "Counting from the valence-band top, the study from r²SCAN+rVV10's energies, in HSE06's gap of 0.6 eV, has (+2/+1) shallow, about 0.04 eV from the conduction-band bottom by a hydrogen-like model; (+1/0) shallow, under 0.01 eV from the conduction-band bottom by a hydrogen-like model.", "At a charge of +2, its 4 nearest Sc (at first 2.89 to 2.94 Å away) move about 0.35 Å outwards.", "In DD-RSH-CAM some of the charge is in a band at a charge of +1, so that state is left out.", "The defect's own relaxation in DD-RSH-CAM gained 0.01 eV at +2.", "No run was made at a negative charge, since the search stops where PBEsol shows no level of the defect's own for more electrons, so such a state isn't ruled out.", "The levels on the other site are only for information, and are from r²SCAN+rVV10's energies in the first supercell, counted from HSE06's valence-band top. On Te1 it costs 0.08 eV more in mid-gap, and has (+2/+1) shallow, about 0.04 eV from the conduction-band bottom by a hydrogen-like model; (+1/0) shallow, under 0.01 eV from the conduction-band bottom by a hydrogen-like model.", "These further numbers aren't settled. A state at a charge of +1 isn't counted, since some of the charge is in a band. If it is counted, then by DD-RSH-CAM's own states, at +2 and +1, (+2/+1) lies 0.08 eV inside the conduction band. The energy of so spread an electron depends on the cell. At its one k-point, the perfect crystal's lowest empty level lies 0.39 eV above the conduction-band bottom, and the electron gains up to 0.13 eV by exchange with itself.", "Another form of this crystal is 1 meV per atom lower, so this one may be unstable to a distortion that this supercell can't hold.", "The remaining notes are on the crystal's structure and ground state.", "In r²SCAN+rVV10, a gap as narrow as this crystal's is often half the real one, or less."]}, "run_times": {"this_property": ["Our DFT code, r²SCAN DFPT permittivity and Born charges with their ground state (20 atoms, 96 k-points, further k-points of its own for the field's response): 5.2 min on 16 vCPUs (AMD EPYC).", "Our DFT code, RPA@r²SCAN dielectric matrix at one q-point with its ground state (20 atoms, 2 k-points, 2,478 empty bands, 100 eV screening cutoff): 96 s on 16 vCPUs (AMD EPYC).", "Our DFT code, DD-RSH-CAM single point (20 atoms, 32 k-points): 5.8 min on 32 vCPUs (AMD EPYC).", "Our DFT code, DD-RSH-CAM's screened stand-in single point with band energies, 2 runs (20 atoms, 32 k-points): 3.5 min (bands at 4 k-points) and 5.3 min (bands at 1 k-point) on 32 vCPUs (AMD EPYC).", "Our DFT code, r²SCAN single point (20 atoms, 25 k-points): 12 s on 4 vCPUs (AMD EPYC).", "Our DFT code, r²SCAN single point (20 atoms, 96 k-points): 12 s on 16 vCPUs (AMD EPYC).", "Our DFT code, r²SCAN single point with band energies, 2 runs (20 atoms, 48 k-points): 14 s (bands at 18 k-points) and 26 s (bands at 63 k-points) on 16 vCPUs (AMD EPYC).", "Our DFT code, HSE06 single point with band energies, 2 runs (20 atoms, 32 k-points): 2.6 min (bands at 4 k-points) and 3.7 min (bands at 1 k-point) on 32 vCPUs (AMD EPYC).", "Our DFT code, r²SCAN single point with band energies (20 atoms, 32 k-points, bands at 4 k-points): 3 s on one H100 GPU.", "Our DFT code, r²SCAN DFPT permittivity and Born charges with their ground state (20 atoms, 15 k-points): 76 s on one H100 GPU.", "Our DFT code, r²SCAN DFPT Γ-point phonons with their ground state (20 atoms, 15 k-points): 39 min on 16 vCPUs (AMD EPYC).", "pydefect, finite-size charge corrections, 11 runs: 2 to 3 s each on 4 vCPUs, summing to 29 s.", "Its runs, timed or not, include those on the perfect crystal, and the semilocal search for the defect's structures."]}}